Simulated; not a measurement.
{"formula": "C17H16O3", "space_group": "Pc", "property": "Bader charges", "method": {"name": "r²SCAN+rVV10, with Bader's analysis of the density", "program": "our DFT code", "known_error": "In our tests on over 100 crystals, our DFT code's and VASP's mean charges of an element differed by 0.01 e in the median, and by about 0.3 e at most, in perchlorates, where our DFT code's match a calculation with all the electrons."}, "notes": ["Sites are numbered by element in the order of the structure's list, and are given only where an element's atoms differ by 0.05 e or more.", "A Bader charge is not an oxidation state: in a salt it's usually smaller, and in an alloy it also counts how the atoms share the space.", "Our own script averages the atoms' charges, and gives any maximum of the density on a bond between two like atoms of a non-metal or metalloid to those atoms.", "The remaining notes are on the crystal's structure and ground state.", "In a crystal of molecules, the gap in r²SCAN+rVV10 was typically 35 to 45% narrower than by G₀W₀ in our tests."], "values": {"mean_charges_e": {"C": 0.15, "H": 0.05, "O": -1.15}, "charges_of_unlike_sites_e": {"C1": -0.04, "C2": -0.04, "C3": -0.02, "C4": -0.04, "C5": 0.46, "C6": -0.01, "C7": 0.02, "C8": 0.03, "C9": 0.92, "C10": 0.01, "C11": -0.02, "C12": 0.45, "C13": -0.02, "C14": -0.01, "C15": 0.5, "C16": -0.04, "C17": 0.45, "H1": 0.06, "H2": 0.04, "H3": 0.04, "H4": 0.02, "H5": 0.08, "H6": 0.03, "H7": 0.05, "H8": 0.04, "H9": 0.09, "H10": 0.09, "H11": 0.07, "H12": 0.05, "H13": 0.05, "H14": 0.04, "H15": 0.05, "H16": 0.06}, "mean_basin_volumes_Å3": {"C": 9.8, "H": 6.6, "O": 13.8}}, "structure": {"cell": {"a": 10.27, "b": 5.616, "c": 10.997, "beta": 95.64}, "sites": [["C", "2a", 0, 0.0078, 0], ["C", "2a", 0.012, 0.1993, 0.5698], ["C", "2a", 0.0895, 0.0584, 0.9172], ["C", "2a", 0.115, 0.3542, 0.5558], ["C", "2a", 0.1931, 0.0972, 0.405], ["C", "2a", 0.2078, 0.3061, 0.4745], ["C", "2a", 0.3203, 0.4702, 0.4589], ["C", "2a", 0.3696, 0.4303, 0.3345], ["C", "2a", 0.3932, 0.1682, 0.3167], ["C", "2a", 0.453, 0.0937, 0.1999], ["C", "2a", 0.5551, 0.084, 0.7465], ["C", "2a", 0.5667, 0.0732, 0.8737], ["C", "2a", 0.6295, 0.245, 0.6881], ["C", "2a", 0.6513, 0.2177, 0.9454], ["C", "2a", 0.7148, 0.3963, 0.7595], ["C", "2a", 0.7258, 0.3827, 0.8868], ["C", "2a", 0.866, 0.284, 0.2672], ["H", "2a", 0.0807, 0.217, 0.8607], ["H", "2a", 0.1235, 0.5193, 0.6075], ["H", "2a", 0.2911, 0.3447, 0.9694], ["H", "2a", 0.2981, 0.493, 0.2612], ["H", "2a", 0.3779, 0.0207, 0.1331], ["H", "2a", 0.4002, 0.435, 0.5304], ["H", "2a", 0.4609, 0.4754, 0.8268], ["H", "2a", 0.4961, 0.2487, 0.1589], ["H", "2a", 0.6218, 0.2605, 0.5893], ["H", "2a", 0.6602, 0.2087, 0.0441], ["H", "2a", 0.7909, 0.4995, 0.9425], ["H", "2a", 0.8093, 0.1721, 0.324], ["H", "2a", 0.9121, 0.1732, 0.2028], ["H", "2a", 0.9416, 0.3783, 0.3257], ["H", "2a", 0.9189, 0.1287, 0.0073], ["H", "2a", 0.9405, 0.2424, 0.6326], ["O", "2a", 0.2764, 0.0333, 0.3203], ["O", "2a", 0.4844, 0.0901, 0.4179], ["O", "2a", 0.7834, 0.4458, 0.1962]], "relaxed_in": "r²SCAN+rVV10", "starting_structure": "a measured one from the Crystallography Open Database"}, "ground_state": {"method": "r²SCAN+rVV10", "program": "our DFT code", "energy_above_hull_meV_per_atom": 189, "magnetic_order": "none"}, "notes_on_the_results": {"notes": ["The remaining notes are on the crystal's structure and ground state.", "Its volume ends 6% smaller than in the measured structure from which it began. The calculation leaves out thermal and zero-point expansion."]}, "run_times": {"this_property": ["Our DFT code, r²SCAN+rVV10 single point with Bader charges (72 atoms, 72 k-points): 75 s on 16 vCPUs (Intel Xeon)."]}}